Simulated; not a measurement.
{"formula": "BaAg2SiSe2S2", "space_group": "Fmm2", "property": "band gap", "method": {"name": "HSE06, without phonons or spin–orbit coupling, but for the values that name the coupling", "program": "dft", "known_error": "In our tests on 80 compounds of Cu or Ag, HSE06 missed the measured gap by 0.35 eV on average, and was usually too narrow."}, "notes": ["Coordinates of k are in the reciprocal axes of the conventional cell."], "values": {"band_gap_eV": 1.6, "gap_type": "indirect", "valence_top_at": "zone-boundary point k = (0, 0, 1)", "conduction_bottom_at": "Γ", "least_direct_gap_eV": 2.19, "least_direct_gap_at": "zone-boundary point k = (0, 0, 1)", "band_gap_with_spin_orbit_eV": 1.6}, "structure": {"cell": {"a": 9.644, "b": 9.908, "c": 8.085}, "sites": [["Ag", "8b", 0.25, 0.25, 0], ["Ba", "4a", 0, 0, 0.2348], ["Si", "4a", 0, 0, 0.7247], ["Se", "8c", 0, 0.1892, 0.8845], ["S", "8d", 0.184, 0, 0.5807]], "relaxed_in": "r²SCAN+rVV10", "starting_structure": "a calculated one from the Open Quantum Materials Database"}, "ground_state": {"method": "r²SCAN+rVV10", "program": "dft", "energy_above_hull_meV_per_atom": 15, "band_gap_eV": 1.01, "magnetic_order": "none"}, "notes_on_the_results": {"notes": ["Spin–orbit coupling doesn't change the gap in r²SCAN on this structure, and so is taken not to change HSE06's."]}, "run_times": {"this_property": ["HSE06 single point with band energies (8 atoms, 105 k-points, bands at 2 k-points): 18 s on 16 vCPUs (AMD EPYC).", "r²SCAN single point, 2 runs (8 atoms): 6 s (4×4×4 k-mesh) and 11 s (6×6×6 k-mesh) on 4 vCPUs (AMD EPYC).", "r²SCAN single point with band energies, 2 runs (8 atoms, 4×4×4 k-mesh): 8 s (bands at 8 k-points) and 14 s (bands at 66 k-points) on 4 vCPUs (AMD EPYC).", "r²SCAN+SOC single point with band energies (8 atoms, 4×4×4 k-mesh, with a search for the band edges over many further k-points): 22 s on 16 vCPUs (AMD EPYC).", "Together these used 13 vCPU-minutes.", "Of these, the runs added for a study of the band edges with spin–orbit coupling (methods run: r²SCAN, r²SCAN+SOC) used 8.5 vCPU-minutes.", "A calculation may also rest on runs that weren't added for it."]}}